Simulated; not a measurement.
{"step": "Ru(Me-amd)2(CO)2* → Ru(CH3NC(CH3)NCH2)(Me-amd)(CO)2* + H*", "covered_by": "Me-amd*, 3 in the cell, or 1.9 a nm²", "abbreviations": {"Me-amd": "N,N'-dimethylacetamidinate, C4H9N2"}, "face": "RuAl(100)", "about": "Part of a network of reactions for the thermal atomic layer deposition of RuAl on itself. The slab was cut from the crystal at rev-vdW-DF2's lattice (a = 2.993 Å), and is 8.8 Å thick, with its lowest 57% of atoms held and Al outermost. In rev-vdW-DF2 it had the lowest surface energy of 8 endings of 5 low-index faces that aren't polar, each in its smallest cell, at chemical potentials midway between those of the film's equilibria with its two neighbouring solids. In rev-vdW-DF2's tests of this slab with Cl, CO and an adatom, a finer k-mesh than the energies' moved an energy of adsorption by up to 0.02 eV (0.9%), a wider cell (where the site was the same) by 0.02 eV (0.9%), and more held layers by 0.02 eV (1.2%), where the percentages are of those energies' mean size.", "method": "Plane-wave PAW DFT in our DFT code. rev-vdW-DF2 made the structures and vibrations, from starts that learned potentials proposed, and r²SCAN+rVV10, optB88-vdW and RPBE are single points on those structures. optB88-vdW is close kin to rev-vdW-DF2, so their agreement shows little. RPBE has no dispersion, so it binds large fragments too weakly, to the slab and to each other. A star marks what is adsorbed. Energies are electronic, with no zero-point energy unless they say so. PET-MAD ran with D3 dispersion. The slab is Al72Ru54, with its lowest 72 atoms held, in a cell of 1.61 nm² by 30 Å, with a dipole correction. Its k-mesh is 2×2 shifted for structures and 3×3 for energies, which are extrapolated from a Gaussian smearing of 0.2 eV. Each energy had a search for lower electronic states. rev-vdW-DF2's also tested for a magnet, and the other methods have spin only where it found one. In a bond or a structure the slab's atoms are marked (s) and the layer's (l), and z is from the slab's highest atom under the layer alone. Atoms count as bonded within 1.22 times the sum of their covalent radii plus 0.1 Å, and hollows of different stacking aren't told apart. Wavenumbers are with the slab held still, so by the reduced mass the stretch of a bond to one of its atoms is too low, by up to about half where that atom is much the lighter. The layer is held still too, so the stretch of a heavy atom's bond to one of its light atoms can be several times too low. The layer's copies are spectators, and whatever the equation names is added to them. Every structure has that same count, which stay whole on the slab but are arranged anew, and its energy is taken against the layer alone, as its own search arranged it, which needn't be the lowest way. What is added can squeeze the spectators into the rest of a small cell, which can cost more than on a wide face at this coverage. Only a metal atom that is added, bare or in a complex, may bond to spectators, and not if one of its ligands is their like. Any other bond to one counts as another species, and so as another step. Whether such a layer would form, or last at a process's temperature, isn't tested here. Each reactant and product is at its lowest found, in a cell of its own with the whole layer. But Ru(Me-amd)2(CO)2* was sought by landing the free molecule, so a lower form may lie behind a barrier. A path may pass through such a form, and the values still count from the given one.", "the_layer_alone_in_rev-vdW-DF2": {"copies_by_their_bonds": {"N to 1 Al (×2)": 3}}, "search": "The learned potential PET-MAD began 18 scans and 40 guesses with the bonds half made, tried tops in 112 further arrangements of the spectators, and refined the lowest. DFT tried 2 of its lowest paths, and a lower one may exist. Moves between sites, of the spectators too, are taken to be faster than the step.", "known_errors": ["Against 15 barriers of small molecules on Ru, Rh, Ir and NiAl, derived from measurements (three are those of functionals that match molecular beams, one of them RPBE), the mean absolute error was 0.41 eV (46% of the mean size) in rev-vdW-DF2, 0.50 (55%) in r²SCAN+rVV10, 0.35 (39%) in optB88-vdW and 0.16 (18%) in RPBE. On average rev-vdW-DF2 put the 7 from the gas 0.56 eV (77%) too low, the 5 splittings on the surface 0.29 eV (31%) too low and the 3 recombinations 0.28 eV (22%) too high. In rev-vdW-DF2, 29 differences between them of over 0.2 eV (0.87 on average) were 58% off, and 86% had the right sign. So rev-vdW-DF2 missed our pass mark (0.2 eV and 25%, with differences under 50% off and 85% right in sign). RPBE met it. Trends between faces are barely tested. No measured case had a halogen, a precursor or a large ligand, or was on Mo or a silicide.", "In all 26 whole reactions that were checked against tabulated enthalpies (of metal halides, carbonyls and RuO₄), all four methods put the way from the gaseous precursor to the film too far uphill, by a mean 1.6 to 1.9 eV a molecule (47% to 57% of the mean size). Their spread doesn't show this error, and how it's shared among the steps is unknown.", "That check is of clean faces. Among spectators only two values were checked, water's binding among O on Ru and CO's barrier to burning among O on Rh (with 0.44 of a layer, against the measured 0.5), and the mean absolute error was 0.18 eV (20% of the mean size) in rev-vdW-DF2, 0.33 (37%) in r²SCAN+rVV10, 0.18 (21%) in optB88-vdW and 0.27 (30%) in RPBE. These are too few for a pass.", "A lower arrangement may exist. A fragment that is no step's reactant has seldom had such a start.", "Of 161 random states and tops on covered faces, a search twice as long from another seed found one lower by over 0.1 eV for 29 (18%), by 1.12 eV at most, and only a higher one for 25. It found one for 1 of the 2 that had none.", "In 14 random cases with no spin in the narrower cells, VASP's r²SCAN+rVV10 gave the saddles' heights over their two ends within 0.008 eV of this program's on average (1.0% of their mean size), and 0.04 eV at worst."], "outcome": "The top is a saddle that was converged on DFT's forces, with a negative curvature along its mode. DFT relaxations from its two sides gave the structures before and after it. Those could stop at 0.05 eV/Å, so either may be a shelf and no true minimum.", "top_above_the_reactants_eV": {"covered": {"rev-vdW-DF2": 1.32, "r²SCAN+rVV10": 1.38, "optB88-vdW": 1.43, "RPBE": 1.24, "range": "0.19 eV, 14% of their mean size (0.11 eV without RPBE)"}, "clean": {"rev-vdW-DF2": 1.59, "r²SCAN+rVV10": 1.66, "optB88-vdW": 1.7, "RPBE": 1.6}}, "top_above_the_free_molecule_eV": {"covered": {"rev-vdW-DF2": -0.61, "r²SCAN+rVV10": -0.63, "optB88-vdW": -0.94, "RPBE": 2.73, "range": "3.67 eV, 299% of their mean size (0.33 eV without RPBE)", "signs": "differ, but only by RPBE's"}, "clean": {"rev-vdW-DF2": -0.6, "r²SCAN+rVV10": -0.57, "optB88-vdW": -0.73, "RPBE": 1.53}}, "rise_of_the_top_from_the_clean_face_eV": {"rev-vdW-DF2": -0.01, "r²SCAN+rVV10": -0.06, "optB88-vdW": -0.21, "RPBE": 1.2, "range": "1.41 eV, 381% of their mean size (0.20 eV without RPBE)", "signs": "differ, but only by RPBE's"}, "rates": {"about": "By transition-state theory, at kT/h over the highest in free energy of the top and the two sides, with no tunnelling, diffusion or count of equivalent paths. Where two fragments meet, a constant is per site, and is to be multiplied by both coverages. The adsorbate's atoms vibrate harmonically on a rigid slab, with imaginary modes and those under 50 cm⁻¹ raised to that, which understates the entropy of what is loosely bound. They leave out the layer's own vibrations and the entropy of its arrangements. The products apart have no energy here, so no rise to them is counted.", "°C": [200, 300, 400], "forward": {"rev-vdW-DF2_zero_point_change_to_the_top_eV": -0.21, "rev-vdW-DF2_prefactor_over_the_top_at_300_°C_per_s": "9.5e+12", "log10_rate_constant_per_s": {"rev-vdW-DF2": [1.1, 3.3, 4.8], "r²SCAN+rVV10": [0.5, 2.7, 4.3], "optB88-vdW": [-0.1, 2.3, 3.9], "RPBE": [1.9, 3.9, 5.3], "range": [2.0, 1.6, 1.4], "range_without_RPBE": [1.2, 1.0, 0.9]}}, "from_the_gas": {"about": "Of an ideal gas that is trapped at every collision, and then either leaves or takes this step, on 15 sites a nm². It assumes a free way to where the path begins, which may be a ready hole in the layer, so the real chance may be orders of magnitude lower.", "collisions_per_site_and_s_at_10_Pa": [4500.0, 4100.0, 3700.0], "log10_chance_per_collision_if_the_way_in_is_free": {"rev-vdW-DF2": [-1.2, -2.6, -3.6], "r²SCAN+rVV10": [-1.0, -2.4, -3.4], "optB88-vdW": [0.0, -0.2, -1.1], "RPBE": [-36.8, -32.0, -28.6], "range": [36.8, 31.8, 27.5], "range_without_RPBE": [1.2, 2.4, 2.5]}}}, "in_rev-vdW-DF2": {"apart": {"Ru(Me-amd)2(CO)2*": "N to 1 Al; O to 1 Al (×2); C to 1 Al"}, "along_the_path": {"before": {"eV_against_the_top_on_the_structures_mesh": -1.12, "parting_C28–H31_Å": 1.1, "bonded": "Ru to 1 Al; N to 1 Al; C to 1 Al (×2); O to 1 Al (×2)"}, "top": {"eV_against_the_top_on_the_structures_mesh": 0.0, "parting_C28–H31_Å": 1.48, "bonded": "Ru to 1 Al; N to 1 Al; C to 1 Al (×3); H to 1 Al; O to 1 Al (×2)"}, "after": {"eV_against_the_top_on_the_structures_mesh": -1.12, "parting_C28–H31_Å": 2.34, "bonded": "Ru to 1 Al; N to 1 Al; C to 1 Al (×3); H to 1 Ru; O to 1 Al (×2)"}}, "at_the_top": {"bonds_to_the_slab_Å": {"Ru1–Al(s)": [2.9], "N27–Al(s)": [2.08], "C28–Al(s)": [2.4], "H31–Al(s)": [1.82], "C32–Al(s)": [2.28], "O33–Al(s)": [2.1], "C34–Al(s)": [2.08], "O35–Al(s)": [1.91]}, "own_bonds_Å": {"Ru1–N6": 2.08, "C2–N6": 1.45, "N6–C7": 1.35, "C7–C8": 1.51, "Ru1–N12": 2.35, "C7–N12": 1.32, "N12–C13": 1.44, "Ru1–N21": 2.15, "C17–N21": 1.44, "N21–C22": 1.29, "C22–C23": 1.5, "Ru1–N27": 2.25, "C22–N27": 1.41, "N27–C28": 1.49, "Ru1–C32": 1.84, "C32–O33": 1.23, "Ru1–C34": 2.0, "C34–O35": 1.31}, "bader_charge_e": -2.85, "bader_charges_e": {"Ru1": 1.02, "C2": 0.36, "N6": -1.08, "C7": 1.04, "C8": 0.01, "N12": -1.14, "C13": 0.37, "C17": 0.36, "N21": -1.14, "C22": 0.99, "C23": -0.0, "N27": -1.22, "C28": -0.07, "C32": 0.39, "O33": -1.29, "C34": -0.04, "O35": -1.32}, "work_function_eV": {"the_layer_alone": 2.26, "with_it": 2.2}, "wavenumbers_cm-1": "1357i 40 53 65 72 74 80 83 91 107 113 118 125 134 138 146 163 168 174 202 211 219 236 246 262 289 306 309 316 329 339 349 396 405 422 475 487 500 513 545 548 554 575 591 630 713 784 791 917 942 964 979 999 1003 1051 1062 1075 1077 1088 1107 1107 1122 1132 1135 1143 1179 1254 1336 1341 1368 1369 1379 1391 1410 1416 1421 1423 1424 1429 1433 1436 1443 1446 1448 1477 1558 1564 1633 2851 2855 2867 2903 2904 2910 2919 2939 2950 2951 2957 2976 2990 2996 3002 3009 3045", "to_the_nearest_spectators_Å": ["H3–H(l) 2.01", "H14–H(l) 2.39", "O33–H(l) 2.42"], "structure_Å": "Ru1 0.00 0.00 2.65; C2 0.18 -2.90 4.03; H3 -0.26 -3.16 3.06; H4 -0.45 -3.36 4.82; H5 1.18 -3.35 4.08; N6 0.21 -1.45 4.12; C7 1.00 -0.79 4.98; C8 1.51 -1.40 6.26; H9 1.07 -0.89 7.13; H10 2.60 -1.28 6.33; H11 1.27 -2.46 6.32; N12 1.25 0.44 4.58; C13 1.93 1.40 5.42; H14 3.02 1.43 5.22; H15 1.79 1.22 6.50; H16 1.54 2.41 5.21; C17 -2.23 0.97 4.96; H18 -2.16 1.84 5.64; H19 -1.89 0.07 5.49; H20 -3.30 0.83 4.70; N21 -1.44 1.13 3.77; C22 -1.42 2.20 3.05; C23 -2.22 3.44 3.32; H24 -1.96 3.88 4.30; H25 -3.29 3.18 3.34; H26 -2.05 4.19 2.53; N27 -0.58 2.05 1.92; C28 0.51 3.06 1.92; H29 1.34 2.75 2.59; H30 0.14 4.06 2.24; H31 0.93 2.58 0.59; C32 1.40 -0.90 1.87; O33 2.39 -1.63 1.90; C34 -1.47 -0.78 1.55; O35 -2.67 -0.25 1.69; Al(s) 0.78 -0.03 -0.15; Al(s) -1.29 2.07 -0.04; Al(s) 0.84 4.24 -0.14; Al(s) 2.91 -2.11 -0.07; Al(s) -1.30 -2.08 -0.07; Al(s) -3.37 -0.07 -0.07; H(l) -1.74 -4.50 2.85; H(l) 3.42 3.59 4.28; H(l) 4.62 -2.53 2.14"}}, "notes": ["The two faces' tops are bound in unlike ways, so their difference includes a change of path.", "In RPBE the reactant lies above the free molecule at this structure, so barriers and rates from that state mean little there."], "doubts": ["The barrier to getting through the layer from the gas has no estimate here, and may be what limits this step."], "run_times": ["a search for a fragment's layers with the learned potential PET-MAD (246 atoms): 6,100 s on 16 vCPUs (AMD EPYC).", "anneals by molecular dynamics, and relaxations with a learned potential, and not DFT (171 atoms): 100 s on one shared H100.", "relaxations with a learned potential, and not DFT (171 atoms): 1 s on one shared H100.", "rev-vdW-DF2 relaxation of a slab in our DFT code, 4 runs (171 atoms): 250 to 649 s each on 16 vCPUs (AMD EPYC).", "rev-vdW-DF2 single point on a slab in our DFT code, with a search for lower electronic states, 2 runs (171 atoms): 168 to 343 s each on 16 vCPUs (AMD EPYC, Intel Xeon).", "a search for a fragment's poses with the learned potential PET-MAD (161 atoms): 1,604 s on 16 vCPUs (AMD EPYC).", "a search for a step's saddles with the learned potential PET-MAD, 2 runs (161 to 206 atoms): 4,588 to 5,742 s each on 16 vCPUs (AMD EPYC, Intel Xeon).", "a search for a fragment's poses among spectators with the learned potential PET-MAD (206 atoms): 1,252 s on 16 vCPUs (AMD EPYC).", "rev-vdW-DF2 search for a saddle and its ends in our DFT code, with the learned potential PET-MAD choosing the steps (206 atoms): 1,375 s on 16 vCPUs (AMD EPYC).", "r²SCAN+rVV10 single point on a slab in our DFT code, with a search for lower electronic states (171 atoms): 365 s on 16 vCPUs (AMD EPYC).", "optB88-vdW single point on a slab in our DFT code, with a search for lower electronic states (171 atoms): 138 s on 16 vCPUs (AMD EPYC).", "RPBE single point on a slab in our DFT code, with a search for lower electronic states (171 atoms): 98 s on 16 vCPUs (AMD EPYC).", "rev-vdW-DF2 single point on a slab in our DFT code, with a search for lower electronic states (206 atoms): 253 s on 32 vCPUs (AMD EPYC).", "r²SCAN+rVV10 single point on a slab in our DFT code, with a search for lower electronic states (206 atoms): 490 s on 32 vCPUs (Intel Xeon).", "optB88-vdW single point on a slab in our DFT code, with a search for lower electronic states (206 atoms): 165 s on 32 vCPUs (AMD EPYC).", "RPBE single point on a slab in our DFT code, with a search for lower electronic states (206 atoms): 57 s on 32 vCPUs (AMD EPYC).", "rev-vdW-DF2 force constants of an adsorbate by finite differences in our DFT code, 6 runs (206 atoms): 1,238 to 4,891 s each on 16 vCPUs (AMD EPYC, Intel Xeon)."]}